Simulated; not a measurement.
{"formula": "Na2CaUSe4", "space_group": "P2/m", "property": "band gap", "method": {"name": "HSE06, without phonons or spin–orbit coupling", "program": "dft", "known_error": "We have no test on such magnets, and in our tests on four magnetic dioxides of actinides HSE06 missed the measured gap by 0.3 eV on average."}, "notes": ["Whether the gap is direct is judged in the zone of the magnetic cell, which is twice as large as the crystal's primitive cell and folds its bands.", "HSE06 with spin–orbit coupling isn't set up here for magnets.", "Spin–orbit coupling, which is left out, splits a partly filled f shell, and may change this gap markedly.", "The remaining notes are on the crystal's structure and ground state.", "A partly filled 5f shell has several states in r²SCAN, and a calculation can end in one that is up to 0.1 eV per atom above the lowest, with another gap and another ranking of the magnetic orders.", "The ground state's moments on uranium are the spins alone, without the orbital moments that spin–orbit coupling brings. The real moments on uranium, and their order, may be quite different, or they may vanish.", "r²SCAN puts the filled 5f levels of uranium too high and the empty ones too low, so the real gap may be much wider than r²SCAN's.", "r²SCAN+rVV10 can choose the wrong magnetic order, or give one to a crystal that really has none."], "caution": "The crystal's structure or ground state is in some doubt; see the notes after the results.", "structure": {"cell": {"a": 7.202, "b": 4.208, "c": 7.219, "beta": 109.15}, "sites": [["Na", "1a", 0, 0, 0], ["Na", "1e", 0.5, 0.5, 0], ["Ca", "1f", 0, 0.5, 0.5], ["U", "1g", 0.5, 0, 0.5], ["Se", "2m", 0.2575, 0, 0.7328], ["Se", "2n", 0.2621, 0.5, 0.2646]], "relaxed_in": "r²SCAN+rVV10", "starting_structure": "a calculated one from the Alexandria database"}, "values": {"band_gap_eV": 2.24, "gap_type": "indirect", "least_direct_gap_eV": 2.53, "band_gap_with_spin_orbit_eV": null}, "ground_state": {"method": "r²SCAN+rVV10", "program": "dft", "energy_above_hull_meV_per_atom": 11, "band_gap_eV": 0.5, "magnetic_order": "antiferromagnetic", "kind_of_order_is_decided_in_this_method": false}, "notes_on_the_results": {"notes": ["The remaining notes are on the crystal's structure and ground state.", "The magnetic order is undecided, since the lowest states are too close to rank with confidence."]}, "run_times": {"this_property": ["HSE06 single point with band energies, 2 runs (16 atoms, 18 k-points, bands at 7 k-points, spin-polarised): 8.2 to 29 min each on 16 vCPUs.", "PBEsol+U single point, 2 runs (16 atoms, 6 k-points, spin-polarised): 25 s to 2.4 min each on 4 vCPUs (Intel Xeon).", "PBEsol+U search for the lowest filling of the orbitals (16 atoms, 6 k-points, spin-polarised, light settings): 8.9 min on 4 vCPUs (Intel Xeon).", "Together these used 11 vCPU-hours."]}}